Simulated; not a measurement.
{"formula": "GeH2SI2", "space_group": "Cmc2_1", "property": "spin–orbit splittings at the band edges", "method": {"name": "r²SCAN with spin–orbit coupling", "program": "dft", "known_error": "In our tests on 11 semiconductors with no atom heavier than tellurium, r²SCAN's split-off energies were typically 5% under the measured ones (in Carrier and Wei, arXiv:cond-mat/0403409), while its gaps are usually too narrow, and its spin splittings have had only one test against measurement (Sakano et al., arXiv:1205.3005)."}, "notes": ["The bands, and so the gap, were made self-consistent with spin–orbit coupling, with no atom moved.", "Coordinates of k are in the reciprocal axes of the conventional cell.", "The remaining notes are on the crystal's structure and ground state.", "The gap in r²SCAN+rVV10 is typically 20 to 30% too narrow, by our tests."], "structure": {"cell": {"a": 14.515, "b": 5.61, "c": 8.495}, "sites": [["Ge", "4a", 0, 0.002, 0], ["H", "8b", 0.0679, 0.504, 0.3768], ["S", "4a", 0, 0.5269, 0.4852], ["I", "8b", 0.1442, 0.031, 0.2116]], "relaxed_in": "r²SCAN+rVV10", "starting_structure": "a calculated one from the Alexandria database"}, "values": {"r²SCAN_gap_without_the_coupling_eV": 1.55, "r²SCAN_gap_with_the_coupling_eV": 1.5, "valence_top_at": "near k = (0.5, 0.5, 0.38)", "conduction_bottom_at": "near k = (0, 0.5, 0)", "valence_spin_splitting_meV": 12, "conduction_spin_splitting_meV": 8}, "ground_state": {"method": "r²SCAN+rVV10", "program": "dft", "energy_above_hull_meV_per_atom": 63, "magnetic_order": "none"}, "notes_on_the_results": {"notes": ["Without the coupling, neither edge is a threefold level that lies clear of the other bands, so no split-off energy is given.", "Spins at the valence edge: the band's two branches lie 12 meV apart. The edge lies 0.092 Å⁻¹ from the zone-boundary point k = (0.5, 0.5, 0.5), where time reversal makes them meet, and 56 meV higher than the band there. That is more than the splitting, so the edge has been moved by something else, and no linear coefficient describes it.", "Spins at the conduction edge: the band's two branches lie 8.2 meV apart. The edge is a valley away from the k-points at which time reversal makes them meet, so it has no linear coefficient. Of such points the band comes nearest to the edge at the zone-boundary point k = (0.5, 0.5, 0), 2.9 meV higher, near which its branches part by 2αk, with α of 0.06 eV Å roughly along [1 −3 0] and next to nothing across it."]}, "run_times": {"this_property": ["r²SCAN single point, 2 runs (12 atoms): 11 s (24 k-points) and 30 s (120 k-points) on 4 vCPUs (Intel Xeon).", "r²SCAN single point with band energies, 3 runs (12 atoms, 24 k-points): from 23 s (bands at 15 k-points) to 36 s (bands at 42 k-points) on 4 vCPUs (Intel Xeon), summing to 89 s.", "r²SCAN single point with band energies (12 atoms, 24 k-points, bands at 54 k-points): 16 s on 16 vCPUs (Intel Xeon).", "r²SCAN+SOC single point with band energies (12 atoms, 24 k-points, with a search for the band edges over many further k-points): 74 s on 16 vCPUs (Intel Xeon).", "Together these used 33 vCPU-minutes."]}}